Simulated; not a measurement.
{"formula": "Hf2ZrNiPd3As4", "space_group": "Pm", "property": "Seebeck coefficient against doping and temperature", "of": {"carriers": "holes"}, "method": {"name": "Boltzmann equation at a constant relaxation time, on r²SCAN's bands with spin–orbit coupling", "program": "The DFT code and BoltzTraP2 26.3.1", "known_error": "In our tests on six undoped semimetals at 300 K, it had the wrong sign in four, and missed the measured coefficients by 9 to 177 μV/K. In later tests with the DFT code on ScAs and WSi₂, whose bands overlap by over 1 eV, it had the right signs, and missed their small coefficients by up to 7 μV/K. Our only test on a doped crystal whose bands overlap by over 0.1 eV in r²SCAN was Cu₃SbSe₄, which is really a semiconductor, and there it missed measured coefficients by up to 340 μV/K."}, "notes": ["BoltzTraP2 interpolated the bands from 729 k-points that symmetry leaves distinct, and misses further points near the edges by about 2 meV.", "Each mass is that of one parabolic band with as many holes and the same conductivity or Seebeck coefficient. Those are of the holes alone, and count the undoped crystal's own among them.", "The values without an axis are for grains of all orientations side by side. In so low a symmetry the axes are the conductivity's principal ones, which are found anew at each doping and temperature.", "While one sign of carrier conducts, the coefficient depends on how the relaxation time changes with energy, and not on its length. The second set of values has scattering in proportion to the density of states, which in doped crystals missed measurements by more, nearly always falling short, and sometimes had the wrong sign. Among undoped semimetals it had the measured sign in CoSi, NbP, NbAs, TaAs and ScAs, but on r²SCAN's bands not in Fe₂VAl.", "Doping only moves the Fermi level in the static crystal's bands, which is crude at 10²¹ per cm³. Phonon drag and polarons are left out, and whether the crystal can be so doped or so heated isn't calculated."], "caution": "Some of these results are doubtful; see the notes after them.", "structure": {"cell": {"a": 6.584, "b": 3.877, "c": 7.587, "beta": 90.27}, "sites": [["Hf", "1a", 0, 0, 0], ["Hf", "1b", 0.0766, 0.5, 0.6212], ["Zr", "1a", 0.5051, 0, 0.1304], ["Ni", "1b", 0.1685, 0.5, 0.2538], ["Pd", "1a", 0.3863, 0, 0.744], ["Pd", "1a", 0.915, 0, 0.3718], ["Pd", "1b", 0.6891, 0.5, 0.8682], ["As", "1a", 0.3024, 0, 0.4245], ["As", "1a", 0.7903, 0, 0.6818], ["As", "1b", 0.2827, 0.5, 0.9506], ["As", "1b", 0.7873, 0.5, 0.1934]], "relaxed_in": "r²SCAN", "starting_structure": "a calculated one from the Open Quantum Materials Database"}, "values": {"net_doping_per_cm3": [1e+18, 1e+19, 1e+20, 1e+21], "seebeck_coefficient_microvolt_per_K": {"300 K": [-5, -5, 1, 27], "600 K": [-3, -2, 4, 35], "900 K": [-4, -3, 2, 32]}, "seebeck_coefficient_with_scattering_by_density_of_states_microvolt_per_K": {"300 K": [5, 4, 0, -1], "600 K": [4, 4, 2, -2], "900 K": [7, 7, 6, -3]}, "seebeck_coefficient_by_axis_microvolt_per_K": {"best conducting": {"300 K": [-2, -1, 3, 41], "600 K": [9, 10, 17, 52], "900 K": [20, 20, 26, 52]}, "second": {"300 K": [-1, 0, 9, 16], "600 K": [-2, -1, 10, 26], "900 K": [-8, -7, 1, 28]}, "third": {"300 K": [-23, -23, -23, 2], "600 K": [-34, -35, -37, -18], "900 K": [-51, -52, -54, -44]}}, "conductivity_over_relaxation_time_1e18_per_ohm_m_s": {"300 K": [19, 19, 19, 30], "600 K": [21, 21, 21, 29], "900 K": [24, 24, 24, 28]}, "conductivity_over_relaxation_time_by_axis_1e18_per_ohm_m_s": {"best conducting": {"300 K": [26, 26, 26, 45], "600 K": [29, 29, 29, 45], "900 K": [33, 33, 34, 45]}, "second": {"300 K": [20, 20, 21, 34], "600 K": [23, 23, 23, 31], "900 K": [25, 25, 25, 30]}, "third": {"300 K": [11, 11, 10, 9.8], "600 K": [12, 12, 12, 9.5], "900 K": [14, 14, 13, 10]}}, "undoped_seebeck_coefficient_microvolt_per_K": {"300 K": -5, "600 K": -3, "900 K": -4}, "undoped_seebeck_coefficient_with_scattering_by_density_of_states_microvolt_per_K": {"300 K": 5, "600 K": 4, "900 K": 7}, "undoped_seebeck_coefficient_by_axis_microvolt_per_K": {"best conducting": {"300 K": -2, "600 K": 9, "900 K": 20}, "second": {"300 K": -1, "600 K": -2, "900 K": -8}, "third": {"300 K": -23, "600 K": -34, "900 K": -51}}, "undoped_conductivity_over_relaxation_time_1e18_per_ohm_m_s": {"300 K": 19, "600 K": 21, "900 K": 24}, "undoped_conductivity_over_relaxation_time_by_axis_1e18_per_ohm_m_s": {"best conducting": {"300 K": 26, "600 K": 29, "900 K": 33}, "second": {"300 K": 20, "600 K": 23, "900 K": 25}, "third": {"300 K": 11, "600 K": 12, "900 K": 14}}, "undoped_carriers_of_each_sign_per_cm3": {"300 K": 2.1e+20, "600 K": 2.9e+20, "900 K": 4.1e+20}, "fermi_level_below_the_valence_band_top_eV": {"300 K": [0.24, 0.24, 0.26, 0.41], "600 K": [0.25, 0.25, 0.26, 0.4], "900 K": [0.25, 0.25, 0.27, 0.39]}, "conductivity_mass_in_electron_masses": {"300 K": [0.55, 0.55, 0.59, 0.96], "600 K": [0.66, 0.66, 0.69, 1.1], "900 K": [0.84, 0.84, 0.87, 1.2]}, "seebeck_mass_in_electron_masses": {"300 K": [0.53, 0.53, 0.6, 0.99], "600 K": [0.66, 0.67, 0.7, 0.84], "900 K": [0.74, 0.74, 0.75, 0.79]}, "highest_power_factor_over_relaxation_time_1e10_W_per_m_K2_s": {"300 K": 2.4, "600 K": 3.5, "900 K": 2.9}, "doping_at_that_power_factor_per_cm3": {"300 K": 8e+20, "600 K": 9e+20, "900 K": 1e+21}, "seebeck_coefficient_at_that_power_factor_microvolt_per_K": {"300 K": 30, "600 K": 35, "900 K": 32}, "overlap_of_these_bands_eV": 0.38}, "ground_state": {"method": "r²SCAN", "program": "dft", "energy_above_hull_meV_per_atom": 16, "magnetic_order": "none"}, "notes_on_the_results": {"notes": ["The undoped crystal's own electrons and holes change the coefficient by 10 μV/K or more up to 10²⁰ per cm³ at 300 K, up to 10²¹ at 600 K and up to 10²¹ at 900 K, and the second set's often at heavier doping and lower temperature too. Those values, of which some even have their sign reversed, hang on the overlap, and on giving electrons and holes the same relaxation time. r²SCAN can close a real gap. HSE06 gives these bands no gap.", "The bands have an overlap of 0.38 eV, against an overlap of 0.39 eV without spin–orbit coupling. A narrow gap or an overlap can change much with the method, and these results with it.", "Within 0.3 eV of their top, the valence bands have maxima at the zone-boundary point k = (0.5, 0, 0) (one valley). Here k is in the reciprocal axes of the conventional cell. Valleys with a barrier of under 15 meV between them count as one.", "If the real crystal has a gap, even HSE06 may leave it too narrow or closed, since the structure was relaxed without one, which can move the bonds that set it.", "The undoped values hang on the overlap, and the coefficient above all on the assumption that electrons and holes have the same relaxation time. At 300, 600 and 900 K the two sets disagree even in its sign, so the bands alone don't settle it.", "The highest power factor is sought among the dopings of 10¹⁷ to 10²¹ per cm³ that give the coefficient the carriers' own sign, and leave the Fermi level within 0.5 eV of the overlap. At 900 K it is still rising at one of those limits. At 300, 600 and 900 K its coefficient is under 100 μV/K in size, so the carriers' own conduction of heat would leave a poor thermoelectric."]}, "run_times": {"this_property": ["r²SCAN+SOC single point with band energies, 7 runs (11 atoms, 256 k-points): from 68 s (bands at 59 k-points) to 4.1 min (bands at 132 k-points) on 16 vCPUs (Intel Xeon), summing to 20 min.", "BoltzTraP2, band interpolation and Boltzmann transport (11 atoms, 22 bands, 729 irreducible k-points): 36 s on 4 vCPUs (Intel Xeon).", "BoltzTraP2, band interpolation and search for valleys (11 atoms, 22 bands, 729 irreducible k-points): 24 s on 4 vCPUs (Intel Xeon).", "Together these used 5.4 vCPU-hours."]}}